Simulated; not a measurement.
{"formula": "Ba2ZnAs2", "space_group": "Cmc2_1", "property": "band gap", "method": {"name": "HSE06, without phonons or spin–orbit coupling, but for the values that name the coupling", "program": "dft"}, "notes": ["HSE06's band edges were sought on its k-mesh, at points where the ground state's bands lie at or near their edges, and where its own levels pointed to a narrower gap. So a place that symmetry doesn't fix is usually taken from those bands, and is only rough.", "Coordinates of k are in the reciprocal axes of the conventional cell."], "values": {"band_gap_eV": 0.7, "gap_type": "indirect", "valence_top_at": "Γ", "conduction_bottom_at": "near k = (0.46, 1, 0)", "least_direct_gap_eV": 0.85, "least_direct_gap_at": "Γ", "band_gap_with_spin_orbit_eV": 0.67}, "structure": {"cell": {"a": 4.396, "b": 18.194, "c": 7.888}, "sites": [["Ba", "4a", 0, 0.029, 0], ["Ba", "4a", 0, 0.2094, 0.316], ["Zn", "4a", 0, 0.3837, 0.098], ["As", "4a", 0, 0.1607, 0.7201], ["As", "4a", 0, 0.4258, 0.799]], "relaxed_in": "r²SCAN+rVV10", "starting_structure": "a calculated one from the Alexandria database"}, "ground_state": {"method": "r²SCAN+rVV10", "program": "dft", "energy_above_hull_meV_per_atom": 38, "band_gap_eV": 0.38, "magnetic_order": "none"}, "notes_on_the_results": {"notes": ["The gap with spin–orbit coupling is HSE06's, less the 0.03 eV that the coupling takes from the gap in r²SCAN on this structure.", "The remaining notes are on the crystal's structure and ground state.", "The crystal lies 38 meV per atom above another structure of this formula, a measured one (COD 4315625) in space group Ibam."], "on_the_method": {"known_error": "In our tests on 27 semiconductors to which it gave under 1 eV, HSE06 missed the measured gap by 0.2 eV on average."}}, "run_times": {"this_property": ["HSE06 single point with band energies (10 atoms, 48 k-points, bands at 2 k-points): 46 s on 16 vCPUs (AMD EPYC).", "r²SCAN single point, 2 runs (10 atoms): 12 s (36 k-points) and 33 s (120 k-points) on 4 vCPUs (AMD EPYC).", "r²SCAN single point with band energies (10 atoms, 80 k-points, bands at 102 k-points): 21 s on 16 vCPUs (AMD EPYC).", "r²SCAN single point with band energies (10 atoms, 80 k-points, bands at 12 k-points): 31 s on 4 vCPUs (AMD EPYC).", "r²SCAN+SOC single point with band energies (10 atoms, 48 k-points, with a search for the band edges over many further k-points): 59 s on 16 vCPUs (AMD EPYC).", "Together these used 39 vCPU-minutes.", "Of these, the runs added for a study of the band edges with spin–orbit coupling (methods run: r²SCAN, r²SCAN+SOC) used 26 vCPU-minutes.", "A calculation may also rest on runs that weren't added for it."]}}